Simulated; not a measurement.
{"formula": "TiFeSi2", "space_group": "Pbam", "property": "orbital make-up of the electronic states", "method": {"name": "r²SCAN, with Löwdin's projections of the states", "program": "our DFT code", "known_error": "In our tests on 61 crystals, our DFT code and VASP agreed within 0.05 eV on a centre and 1 point on a share nine times in ten, but another choice of orbitals often changes a share by 10 to 60% of itself, and typically moves a centre by 0.1 eV, or by 0.3 for an early metal's d and 0.7 for a metal's p."}, "notes": ["Our DFT code projects the states on free atoms' orbitals, made orthogonal by Löwdin's method, and our own script averages over energy, so counts and shares are approximate.", "A shell's centre is the mean energy of the middle 80% of its filled states, over all its element's atoms, and its marks are the means around their 10% and 90% points. Its count includes its share of the bonds, so a formally empty shell has one too.", "Energies are from the Fermi level, and states are counted down to −12 eV, or −17 for Ti 3d and Si 3p. A shell may have gaps between its marks, so its centre is a mean and needn't be a level. Weight in a distant band can pull a mark far out, and the centre too.", "Densities of states are of both spins, and are converged to about 5%, except beside narrow peaks and in dips. Those at the Fermi level are averaged over about 0.1 eV, so beside a steep edge they take in its tail.", "The rest of the states lies in shells that aren't named, such as most elements' outer s, or in no orbital, as between the atoms. Most metals' empty p shells aren't projected on, so their neighbours' counts and shares take in part of that weight.", "The remaining notes are on the crystal's structure and ground state.", "r²SCAN can give a metal moments that are too large, or that the real one lacks, and can choose the wrong order."], "values": {"filled_shells": {"Ti 3d": {"electrons_per_atom": 3.1, "centre_eV": -2.26, "lower_mark_eV": -6.0, "upper_mark_eV": -0.4}, "Fe 3d": {"electrons_per_atom": 7.0, "centre_eV": -2.58, "lower_mark_eV": -4.9, "upper_mark_eV": -0.8}, "Si 3p": {"electrons_per_atom": 2.9, "centre_eV": -4.34, "lower_mark_eV": -8.9, "upper_mark_eV": -1.6}}, "states_at_the_fermi_level_per_eV_per_atom": 0.47, "mean_states_per_eV_per_atom_in_ranges_from_the_fermi_level": {"−1.5 to 0 eV": 0.57, "−0.3 to 0 eV": 0.48, "0 to 0.3 eV": 0.53, "0 to 1.5 eV": 0.67}, "shares_at_the_fermi_level_percent": {"Fe 3d": 43, "Ti 3d": 39, "Si 3p": 12, "the rest": 6}, "states_at_the_fermi_level_per_eV_per_atom_of_its_element": {"Ti 3d": 0.72, "Fe 3d": 0.81, "Si 3p": 0.11}}, "structure": {"cell": {"a": 8.588, "b": 9.379, "c": 7.628}, "sites": [["Ti", "4g", 0.1704, 0.1796, 0], ["Ti", "8i", 0.1709, 0.4554, 0.2378], ["Fe", "4e", 0, 0, 0.2451], ["Fe", "8i", 0.0859, 0.7496, 0.2492], ["Si", "4g", 0.0372, 0.6211, 0], ["Si", "4g", 0.1276, 0.8969, 0], ["Si", "4h", 0.0369, 0.6241, 0.5], ["Si", "4h", 0.1254, 0.9049, 0.5], ["Si", "8i", 0.1671, 0.1835, 0.3465]], "relaxed_in": "r²SCAN", "starting_structure": "a measured one from the Crystallography Open Database"}, "ground_state": {"method": "r²SCAN", "program": "our DFT code", "energy_above_hull_meV_per_atom": 0, "magnetic_order": "antiferromagnetic"}, "notes_on_the_results": {"notes": ["Within 1.5 eV of the Fermi level the density of states, per eV and atom and averaged over about 0.1 eV, is highest (0.92) at +0.60 eV. It stays above half of that from +0.08 to +0.83 eV. Within 1.5 eV of the Fermi level it is lowest (0.41) at −0.55 eV."]}, "run_times": {"this_property": ["Our DFT code, r²SCAN single point with density of states (48 atoms, 80 k-points, 504-point k-mesh for the density of states, spin-polarised): 27 min on 16 vCPUs (AMD EPYC)."]}}